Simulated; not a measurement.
{"series": "interstitial Zn in a stack of amorphous SiO₂ on amorphous InGaZnO₄ (model 2), by its depth at interface 1, amorphous InGaZnO₄ under amorphous SiO₂", "what_changes": "its depth, and with it the local bonds and strain, and the potential of any built-in field, which in a glass is an accident of this small cell", "about": "These values are gathered from the members' own records, and the series may have further members that aren't given here. A pair of members is compared in the methods that have both. The methods disagree on it if two put it in opposite orders, each by more than any stated margin, and it's otherwise too close to tell if one is within that margin. Signs are counted likewise. A percentage is null where the mean size is within the margin. Agreement between methods doesn't show that they're right.", "quantities": [{"quantity": "the formation energy of charge +2, in eV, with atoms exchanged with their elements and the Fermi level at the valence edge of amorphous InGaZnO₄"}, {"quantity": "the level +2/+1, in eV over the valence edge of amorphous InGaZnO₄", "methods_and_checks": ["Plane-wave PAW DFT, with waves that fade out about a cutoff of 510 eV and end at 561, the one k-point (¼, ¼, ¼) and 0.01 eV of Gaussian smearing. The meta-GGA r²SCAN and the screened hybrid HSE06 each relaxed all the atoms, at a fixed lattice. Each cell is a periodic stack of 200 to 350 atoms or so, and a charge's images are corrected for in a model of layered dielectrics. Each charge has the lowest form that a search found near that site with the charge kept at the defect. Where a level lies outside the stack's gap, one of its charges is only metastable, and may lie several eV over a form that gives its carrier to the bands. A layer's band edges are calculated apart, in the same functional on a k-mesh, and lined up by the potential at its inner atoms. They are the bulk material's, and lack a thin layer's confinement, though a monolayer's are those of the lone sheet. A crystal's have r²SCAN's shift from spin–orbit coupling, which nothing else has, and a glass's lie in the tails of its bands. Against 10 measured levels of dangling bonds at Si and SiC under SiO₂, HSE06 was 0.58 eV off on average (28% of the gap). That failed our check, as it did no better between like cases than predicting no change. On Si its +1/0 levels were on average 0.31 eV too low (28%), and its 0/−1 levels 0.13 eV too high (12%). On SiC those of a C adatom over a second-layer C, which may not be the measured centre, were 2.01 eV too high (62%). Against 46 measured levels of main-group defects in bulk crystals, placed in the middle of such stacks' channels, HSE06 gave a value for 43, and was 0.13 eV off on average (7% of the gap). That missed our marks, but beat predicting no change between like cases. Against 24 measured levels of transition metals placed likewise, HSE06 was 0.18 eV off on average (13% of the gap). That passed our check. Against 9 measured levels in insulators, which are less surely assigned, HSE06 gave a value for 7, and was 0.54 eV off on average (8% of the insulator's calculated gap), mostly too low. That missed our marks, but beat predicting no change between like cases. Against 36 measured valence offsets at insulators, HSE06 was 0.73 eV off on average (36% of their size), mostly too low. That missed our marks, but beat predicting no change between like cases. HSE06's isotropic hyperfine couplings were a median of 22% from 9 measured ones. That missed our marks, but beat predicting no change between like cases."], "members": [{"member": "in charge +2, 0.0 Å into the amorphous SiO₂ from interface 1, amorphous InGaZnO₄ under amorphous SiO₂; in charge +1, 0.5 Å into the amorphous SiO₂ from interface 1, amorphous InGaZnO₄ under amorphous SiO₂ (started beside O186)", "note": "In HSE06 these two charges are never the lowest together. In HSE06 these atoms have left their sites in the clean stack, by up to 1.6 Å: in charge 0, O120. The energies and levels of such a charge include that rearrangement. In charge +2 the atoms ended in different forms in HSE06 and r²SCAN, so part of their difference is one of structure. In HSE06's charge +2 and 0 the stack has rebonded well beyond the defect, and an atom over 5 Å away has moved by over 1 Å. Its energy and levels include that rearrangement. In a cell of twice the area, charge +1 relaxed to other bonds, which is part of its change there. In HSE06's charge +2 the atoms that have moved or rebonded reach nearly or right across the cell, so that form may need its own periodic images. "}, {"member": "in charge +2, 1.2 Å into the amorphous SiO₂ from interface 1, amorphous InGaZnO₄ under amorphous SiO₂; in charge +1, 0.5 Å into the amorphous SiO₂ from interface 1, amorphous InGaZnO₄ under amorphous SiO₂ (started beside O204)", "note": "In HSE06 these two charges are never the lowest together. In HSE06 these atoms have left their sites in the clean stack, by up to 1.6 Å: in charge 0, O120. The energies and levels of such a charge include that rearrangement. In HSE06's charge +2 and 0 the stack has rebonded well beyond the defect, and an atom over 5 Å away has moved by over 1 Å. Its energy and levels include that rearrangement.", "HSE06": 3.38, "HISS": 4.05, "TASK": 2.53, "r²SCAN": 2.55}, {"member": "in charge +2, 1.1 Å into the amorphous SiO₂ from interface 1, amorphous InGaZnO₄ under amorphous SiO₂; in charge +1, 1.0 Å into the amorphous SiO₂ from interface 1, amorphous InGaZnO₄ under amorphous SiO₂ (started beside O76)", "note": "In HSE06 these two charges are never the lowest together. In HSE06 these atoms have left their sites in the clean stack, by up to 1.6 Å: in charge 0, O120. The energies and levels of such a charge include that rearrangement. In HSE06's charge +2 and 0 the stack has rebonded well beyond the defect, and an atom over 5 Å away has moved by over 1 Å. Its energy and levels include that rearrangement.", "HSE06": 3.28, "HISS": 3.9, "TASK": 2.49, "r²SCAN": 2.51}, {"member": "in charge +2, 2.8 Å into the amorphous SiO₂ from interface 2, amorphous InGaZnO₄ over amorphous SiO₂; in charge +1, 3.5 Å into the amorphous SiO₂ from interface 2, amorphous InGaZnO₄ over amorphous SiO₂ (started beside O130)", "note": "In HSE06 these two charges are never the lowest together. Its own record counts from the other face of amorphous InGaZnO₄, whose edge differs by -0.05 eV in HSE06. In r²SCAN the search found a lower electronic state for charge 0, whose energy is given without a relaxation of its own. In charge 0 the atoms ended in different forms in HSE06 and r²SCAN, so part of their difference is one of structure.", "HSE06": 3.67, "HISS": 4.42, "TASK": 2.4, "r²SCAN": 2.64}]}, {"quantity": "the level +2/0, in eV over the valence edge of amorphous InGaZnO₄", "methods_and_checks": ["Plane-wave PAW DFT, with waves that fade out about a cutoff of 510 eV and end at 561, the one k-point (¼, ¼, ¼) and 0.01 eV of Gaussian smearing. The meta-GGA r²SCAN and the screened hybrid HSE06 each relaxed all the atoms, at a fixed lattice. Each cell is a periodic stack of 200 to 350 atoms or so, and a charge's images are corrected for in a model of layered dielectrics. Each charge has the lowest form that a search found near that site with the charge kept at the defect. Where a level lies outside the stack's gap, one of its charges is only metastable, and may lie several eV over a form that gives its carrier to the bands. A layer's band edges are calculated apart, in the same functional on a k-mesh, and lined up by the potential at its inner atoms. They are the bulk material's, and lack a thin layer's confinement, though a monolayer's are those of the lone sheet. A crystal's have r²SCAN's shift from spin–orbit coupling, which nothing else has, and a glass's lie in the tails of its bands. Against 10 measured levels of dangling bonds at Si and SiC under SiO₂, HSE06 was 0.58 eV off on average (28% of the gap). That failed our check, as it did no better between like cases than predicting no change. On Si its +1/0 levels were on average 0.31 eV too low (28%), and its 0/−1 levels 0.13 eV too high (12%). On SiC those of a C adatom over a second-layer C, which may not be the measured centre, were 2.01 eV too high (62%). Against 46 measured levels of main-group defects in bulk crystals, placed in the middle of such stacks' channels, HSE06 gave a value for 43, and was 0.13 eV off on average (7% of the gap). That missed our marks, but beat predicting no change between like cases. Against 24 measured levels of transition metals placed likewise, HSE06 was 0.18 eV off on average (13% of the gap). That passed our check. Against 9 measured levels in insulators, which are less surely assigned, HSE06 gave a value for 7, and was 0.54 eV off on average (8% of the insulator's calculated gap), mostly too low. That missed our marks, but beat predicting no change between like cases. Against 36 measured valence offsets at insulators, HSE06 was 0.73 eV off on average (36% of their size), mostly too low. That missed our marks, but beat predicting no change between like cases. HSE06's isotropic hyperfine couplings were a median of 22% from 9 measured ones. That missed our marks, but beat predicting no change between like cases."], "members": [{"member": "in charge +2, 0.0 Å into the amorphous SiO₂ from interface 1, amorphous InGaZnO₄ under amorphous SiO₂; in charge 0, 0.7 Å into the amorphous SiO₂ from interface 1, amorphous InGaZnO₄ under amorphous SiO₂ (started beside O186)", "note": "In HSE06 these atoms have left their sites in the clean stack, by up to 1.6 Å: in charge 0, O120. The energies and levels of such a charge include that rearrangement. In charge +2 the atoms ended in different forms in HSE06 and r²SCAN, so part of their difference is one of structure. In HSE06's charge +2 and 0 the stack has rebonded well beyond the defect, and an atom over 5 Å away has moved by over 1 Å. Its energy and levels include that rearrangement. In a cell of twice the area, charge +1 relaxed to other bonds, which is part of its change there. In HSE06's charge +2 the atoms that have moved or rebonded reach nearly or right across the cell, so that form may need its own periodic images. "}, {"member": "in charge +2, 1.1 Å into the amorphous SiO₂ from interface 1, amorphous InGaZnO₄ under amorphous SiO₂; in charge 0, 0.7 Å into the amorphous SiO₂ from interface 1, amorphous InGaZnO₄ under amorphous SiO₂ (started beside O76)", "note": "In HSE06 these atoms have left their sites in the clean stack, by up to 1.6 Å: in charge 0, O120. The energies and levels of such a charge include that rearrangement. In HSE06's charge +2 and 0 the stack has rebonded well beyond the defect, and an atom over 5 Å away has moved by over 1 Å. Its energy and levels include that rearrangement.", "HSE06": 2.65, "HISS": 3.28, "TASK": 1.9, "r²SCAN": 1.85}, {"member": "in charge +2, 1.2 Å into the amorphous SiO₂ from interface 1, amorphous InGaZnO₄ under amorphous SiO₂; in charge 0, 0.7 Å into the amorphous SiO₂ from interface 1, amorphous InGaZnO₄ under amorphous SiO₂ (started beside O204)", "note": "In HSE06 these atoms have left their sites in the clean stack, by up to 1.6 Å: in charge 0, O120. The energies and levels of such a charge include that rearrangement. In HSE06's charge +2 and 0 the stack has rebonded well beyond the defect, and an atom over 5 Å away has moved by over 1 Å. Its energy and levels include that rearrangement.", "HSE06": 2.69, "HISS": 3.32, "TASK": 1.95, "r²SCAN": 1.87}, {"member": "in charge +2, 2.8 Å into the amorphous SiO₂ from interface 2, amorphous InGaZnO₄ over amorphous SiO₂; in charge 0, 3.9 Å into the amorphous SiO₂ from interface 2, amorphous InGaZnO₄ over amorphous SiO₂ (started beside O130)", "note": "Its own record counts from the other face of amorphous InGaZnO₄, whose edge differs by -0.05 eV in HSE06. In r²SCAN the search found a lower electronic state for charge 0, whose energy is given without a relaxation of its own. In charge 0 the atoms ended in different forms in HSE06 and r²SCAN, so part of their difference is one of structure.", "HSE06": 3.51, "HISS": 4.22, "TASK": 2.76, "r²SCAN": 2.53}]}, {"quantity": "the formation energy of charge +1, in eV, with atoms exchanged with their elements and the Fermi level at the valence edge of amorphous InGaZnO₄"}, {"quantity": "the level +1/0, in eV over the valence edge of amorphous InGaZnO₄", "methods_and_checks": ["Plane-wave PAW DFT, with waves that fade out about a cutoff of 510 eV and end at 561, the one k-point (¼, ¼, ¼) and 0.01 eV of Gaussian smearing. The meta-GGA r²SCAN and the screened hybrid HSE06 each relaxed all the atoms, at a fixed lattice. Each cell is a periodic stack of 200 to 350 atoms or so, and a charge's images are corrected for in a model of layered dielectrics. Each charge has the lowest form that a search found near that site with the charge kept at the defect. Where a level lies outside the stack's gap, one of its charges is only metastable, and may lie several eV over a form that gives its carrier to the bands. A layer's band edges are calculated apart, in the same functional on a k-mesh, and lined up by the potential at its inner atoms. They are the bulk material's, and lack a thin layer's confinement, though a monolayer's are those of the lone sheet. A crystal's have r²SCAN's shift from spin–orbit coupling, which nothing else has, and a glass's lie in the tails of its bands. Against 10 measured levels of dangling bonds at Si and SiC under SiO₂, HSE06 was 0.58 eV off on average (28% of the gap). That failed our check, as it did no better between like cases than predicting no change. On Si its +1/0 levels were on average 0.31 eV too low (28%), and its 0/−1 levels 0.13 eV too high (12%). On SiC those of a C adatom over a second-layer C, which may not be the measured centre, were 2.01 eV too high (62%). Against 46 measured levels of main-group defects in bulk crystals, placed in the middle of such stacks' channels, HSE06 gave a value for 43, and was 0.13 eV off on average (7% of the gap). That missed our marks, but beat predicting no change between like cases. Against 24 measured levels of transition metals placed likewise, HSE06 was 0.18 eV off on average (13% of the gap). That passed our check. Against 9 measured levels in insulators, which are less surely assigned, HSE06 gave a value for 7, and was 0.54 eV off on average (8% of the insulator's calculated gap), mostly too low. That missed our marks, but beat predicting no change between like cases. Against 36 measured valence offsets at insulators, HSE06 was 0.73 eV off on average (36% of their size), mostly too low. That missed our marks, but beat predicting no change between like cases. HSE06's isotropic hyperfine couplings were a median of 22% from 9 measured ones. That missed our marks, but beat predicting no change between like cases."], "members": [{"member": "in charge +1, 0.5 Å into the amorphous SiO₂ from interface 1, amorphous InGaZnO₄ under amorphous SiO₂; in charge 0, 0.7 Å into the amorphous SiO₂ from interface 1, amorphous InGaZnO₄ under amorphous SiO₂ (started beside O186)", "note": "In HSE06 these two charges are never the lowest together. In HSE06 these atoms have left their sites in the clean stack, by up to 1.6 Å: in charge 0, O120. The energies and levels of such a charge include that rearrangement. In charge +2 the atoms ended in different forms in HSE06 and r²SCAN, so part of their difference is one of structure. In HSE06's charge +2 and 0 the stack has rebonded well beyond the defect, and an atom over 5 Å away has moved by over 1 Å. Its energy and levels include that rearrangement. In a cell of twice the area, charge +1 relaxed to other bonds, which is part of its change there. In HSE06's charge +2 the atoms that have moved or rebonded reach nearly or right across the cell, so that form may need its own periodic images. ", "HSE06": 1.97, "HISS": 2.56, "TASK": 1.32, "r²SCAN": 1.15}, {"member": "in charge +1, 0.5 Å into the amorphous SiO₂ from interface 1, amorphous InGaZnO₄ under amorphous SiO₂; in charge 0, 0.7 Å into the amorphous SiO₂ from interface 1, amorphous InGaZnO₄ under amorphous SiO₂ (started beside O204)", "note": "In HSE06 these two charges are never the lowest together. In HSE06 these atoms have left their sites in the clean stack, by up to 1.6 Å: in charge 0, O120. The energies and levels of such a charge include that rearrangement. In HSE06's charge +2 and 0 the stack has rebonded well beyond the defect, and an atom over 5 Å away has moved by over 1 Å. Its energy and levels include that rearrangement.", "HSE06": 2.0, "HISS": 2.6, "TASK": 1.36, "r²SCAN": 1.18}, {"member": "in charge +1, 1.0 Å into the amorphous SiO₂ from interface 1, amorphous InGaZnO₄ under amorphous SiO₂; in charge 0, 0.7 Å into the amorphous SiO₂ from interface 1, amorphous InGaZnO₄ under amorphous SiO₂ (started beside O76)", "note": "In HSE06 these two charges are never the lowest together. In HSE06 these atoms have left their sites in the clean stack, by up to 1.6 Å: in charge 0, O120. The energies and levels of such a charge include that rearrangement. In HSE06's charge +2 and 0 the stack has rebonded well beyond the defect, and an atom over 5 Å away has moved by over 1 Å. Its energy and levels include that rearrangement.", "HSE06": 2.03, "HISS": 2.66, "TASK": 1.32, "r²SCAN": 1.19}, {"member": "in charge +1, 3.5 Å into the amorphous SiO₂ from interface 2, amorphous InGaZnO₄ over amorphous SiO₂; in charge 0, 3.9 Å into the amorphous SiO₂ from interface 2, amorphous InGaZnO₄ over amorphous SiO₂ (started beside O130)", "note": "In HSE06 these two charges are never the lowest together. Its own record counts from the other face of amorphous InGaZnO₄, whose edge differs by -0.05 eV in HSE06. In r²SCAN the search found a lower electronic state for charge 0, whose energy is given without a relaxation of its own. In charge 0 the atoms ended in different forms in HSE06 and r²SCAN, so part of their difference is one of structure.", "HSE06": 3.35, "HISS": 4.02, "TASK": 3.13, "r²SCAN": 2.42}], "agreement": {"margin": 0.05, "HISS against HSE06": {"on_each_member's_sign": {"agree": 4, "disagree": 0}, "on_each_pair's_order": {"agree": 4, "disagree": 0, "too_close_to_tell": 2}, "mean_difference": 0.623, "mean_absolute_difference_as_percent_of_the_mean_size": 26.6, "mean_absolute_difference_in_changes_between_members_as_percent_of_their_mean_size": 6.5}, "TASK against HSE06": {"on_each_member's_sign": {"agree": 4, "disagree": 0}, "on_each_pair's_order": {"agree": 3, "disagree": 0, "too_close_to_tell": 3}, "mean_difference": -0.555, "mean_absolute_difference_as_percent_of_the_mean_size": 23.7, "mean_absolute_difference_in_changes_between_members_as_percent_of_their_mean_size": 35.5}, "r²SCAN against HSE06": {"on_each_member's_sign": {"agree": 4, "disagree": 0}, "on_each_pair's_order": {"agree": 3, "disagree": 0, "too_close_to_tell": 3}, "mean_difference": -0.853, "mean_absolute_difference_as_percent_of_the_mean_size": 36.5, "mean_absolute_difference_in_changes_between_members_as_percent_of_their_mean_size": 8.4}}}, {"quantity": "the formation energy of charge 0, in eV, with atoms exchanged with their elements"}]}